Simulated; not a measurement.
{"formula": "ZnSiF6", "space_group": "R-3", "property": "effective masses", "method": {"name": "r²SCAN without spin–orbit coupling or phonons, as the bare bands' conductivity masses, averaged over each edge's carriers at 300 K", "program": "The DFT code and BoltzTraP2 26.3.1", "known_error": "We have no test on bands as narrow as its holes', whose masses depend strongly on the functional, and whose real carriers often hop as small polarons, while in our tests the electrons' masses of 12 semiconductors were 8% off HSE06's."}, "notes": ["A carrier's mass is the harmonic mean over directions.", "The distance to the next band is the least at one k-point, among the states within 0.1 eV of the edge.", "Coordinates of k are in the reciprocal axes of the conventional cell.", "The remaining notes are on the crystal's structure and ground state.", "The gap of a halide in r²SCAN is typically 25 to 35% too narrow, by our tests."], "values": {"electron_mass_mₑ": 0.58, "electron_masses_by_direction_mₑ": {"in the ab plane": 0.6, "along c": 0.55}, "electron_density_of_states_mass_mₑ": 0.57, "effective_density_of_conduction_states_at_300_K_per_cm3": 1.1e+19, "conduction_bottom_at": "Γ", "distance_to_the_next_conduction_band_eV": "over 5", "hole_mass_mₑ": 4.9, "hole_masses_by_direction_mₑ": {"in the ab plane": 4.6, "along c": 5.5}, "hole_density_of_states_mass_mₑ": 12, "effective_density_of_valence_states_at_300_K_per_cm3": 9.8e+20, "valence_top_at": "zone-boundary point k = (0, 0.5, 1)", "distance_to_the_next_valence_band_eV": 0.05}, "structure": {"cell": {"a": 4.873, "c": 12.89}, "sites": [["Zn", "3a", 0, 0, 0], ["Si", "3b", 0, 0, 0.5], ["F", "18f", 0.0342, 0.4015, 0.2424]], "relaxed_in": "r²SCAN", "starting_structure": "a calculated one, made by putting other elements into a structure from the Materials Project or the Crystallography Open Database and relaxing it with the learned potential PET-OMat"}, "ground_state": {"method": "r²SCAN", "program": "dft", "energy_above_hull_meV_per_atom": 0, "magnetic_order": "none"}, "notes_on_the_results": {"notes": ["Electrons, whose edge lies at Γ: 0.60 mₑ in the ab plane and 0.55 along c, with a harmonic mean of 0.58. Their density-of-states mass, with all bands and valleys, is 0.57 mₑ. At the edge's own wavevector, the next band lies 6.39 eV higher. Among the states within 0.1 eV of the edge, that vertical distance falls to about 6.03 eV."]}, "run_times": {"this_property": ["r²SCAN single point with band energies, 5 runs (8 atoms, 100 k-points): from 5 s (bands at 94 k-points) to 13 s (bands at 297 k-points) on 4 vCPUs (AMD EPYC), summing to 42 s.", "BoltzTraP2, band interpolation and Boltzmann transport (8 atoms, 4 bands, 476 irreducible k-points): 11 s on 4 vCPUs (Intel Xeon).", "Together these used 3.5 vCPU-minutes."]}}